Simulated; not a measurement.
{"formula": "Li6FeBr6Cl2", "space_group": "I4/mmm", "property": "relaxed structure and formation energy", "method": {"name": "r²SCAN+U (U = 2.5 eV on Fe)", "program": "dft", "known_error": "On oxides and halides with a U in our tests, it missed measured formation enthalpies by 0.03 eV per atom and volumes by 1% on average. Its competing phases and elements may have used any of our builds. Put on one zero, their energies agreed within 0.13 meV per atom in nine of ten, but about one magnetic run in fifty ended in another state."}, "notes": ["A learned potential took the relaxation's first steps, and DFT finished it. No distortion of lower symmetry was looked for, except any that an order of spins or orbitals brings, so the crystal may be unstable against one.", "The hull is built from a list of measured and predicted phases of these elements, in the same method. Most of those were relaxed by a learned potential and then loosely by DFT, which in a few left the potential's cell as it was.", "The energies of the metals with a U, and of O₂, F₂ and Cl₂, each have a shift that is fitted to measured formation enthalpies.", "A label such as Li1 counts that element's sites, in the structure's order.", "The formation energy is relative to bcc Li, Fe's fitted energy, solid Br₂ and Cl₂'s fitted energy.", "Our list of phases has no other structure of this formula, so none was compared.", "Its gap is called direct or indirect in the zone of the magnetic cell, which is twice as large as the crystal's primitive cell and folds its bands.", "In our tests on five chlorides and bromides, the gap in r²SCAN with a U was up to 1.5 eV too narrow.", "r²SCAN+U can choose the wrong magnetic order, or give one to a crystal that really has none.", "With a U, an order of the d orbitals can distort a crystal far more than it really does."], "caution": "Some of these results are doubtful; see the notes after them.", "structure": {"cell": {"a": 7.61, "c": 10.809}, "sites": [["Li", "4c", 0, 0.5, 0], ["Li", "8f", 0.25, 0.25, 0.25], ["Fe", "2a", 0, 0, 0], ["Br", "4e", 0, 0, 0.2456], ["Br", "8h", 0.2445, 0.2445, 0], ["Cl", "4d", 0, 0.5, 0.25]], "relaxed_in": "r²SCAN+U (U = 2.5 eV on Fe)", "before_relaxation": {"source": "a calculated one, made by putting other elements into a structure from the Materials Project or the Crystallography Open Database and relaxing it with the learned potential PET-OMat", "space_group": "Fm-3m", "cell": {"a": 10.781}, "sites": [["Li", "24d", 0, 0.25, 0.25], ["Fe", "4a", 0, 0, 0], ["Br", "24e", 0.2396, 0, 0], ["Cl", "8c", 0.25, 0.25, 0.25]]}}, "values": {"formation_energy_eV_per_atom": -1.632, "energy_above_hull_meV_per_atom": 15, "band_gap_eV": 3.23, "gap_is_direct": true, "least_direct_gap_eV": 3.23, "density_g_per_cm3": 3.44, "volume_Å3_per_atom": 20.86, "magnetic_order": "antiferromagnetic", "kind_of_order_is_decided_in_this_method": true, "net_moment_μB_per_formula_unit": 0.0, "dimensions_of_bonding": 3, "is_polar": false, "nearest_neighbours_Å": {"Fe–Br": 2.63, "Li–Br": 2.69, "Li–Cl": 2.69}, "neighbours": {"Li1": "4 Br at 2.69 Å and 2 Cl at 2.70 Å [LiBr₄Cl₂ octahedron]", "Li2": "2 Cl at 2.69 Å and 4 Br (2 at 2.69 and 2 at 2.70 Å) [LiCl₂Br₄ octahedron]", "Fe": "6 Br (4 at 2.63 and 2 at 2.65 Å) [FeBr₆ octahedron]", "Br1": "1 Fe at 2.65 Å and 4 Li at 2.69 Å", "Br2": "1 Fe at 2.63 Å and 4 Li (2 at 2.69 and 2 at 2.70 Å)", "Cl": "6 Li (4 at 2.69 and 2 at 2.70 Å)"}, "shortest_distances_of_other_pairs_Å": {"Li–Li": 3.8, "Li–Fe": 3.8}, "lowest_mixture_of_other_formulas": [{"formula": "LiBr", "space_group": "P6_3mc", "share_of_atoms": 0.533, "formation_energy_eV_per_atom": -1.743, "structure_is_from": "the Materials Project"}, {"formula": "LiCl", "space_group": "Fm-3m", "share_of_atoms": 0.267, "formation_energy_eV_per_atom": -2.059, "structure_is_from": "the Materials Project"}, {"formula": "FeBr2", "space_group": "C2/m", "share_of_atoms": 0.2, "formation_energy_eV_per_atom": -0.84, "structure_is_from": "the Materials Project"}], "energy_above_that_mixture_meV_per_atom": 15}, "notes_on_the_results": {"notes": ["The crystal's structure is within 0.1 Å of space group Fm-3m.", "The crystal's relaxation began in space group Fm-3m with 15 atoms in the primitive cell, and didn't keep that symmetry.", "Through its 4 Br and 2 Cl, each Li shares edges with 8 Li and 2 Fe, and corners with 6 Li (Li–Br/Cl–Li 177 to 180°). Through its 6 Br, Fe shares edges with 12 Li.", "The LiBr in the mixture lies 7 meV per atom below its usual form, which is in space group Fm-3m (COD 9008664).", "Occupations of the d shells' natural orbitals, out of 1 for each spin, with U = 2.5 eV on Fe: Fe, majority 1.00 × 5 and minority 0.99, 0.14, 0.11, 0.02 × 2.", "The electrons with a U may settle in several states, and this is the lowest that a search found in this cell. The orbitals with a U have less symmetry than the starting structure, and the atoms were free to follow."]}, "run_times": {"relaxation_and_ground_state": ["The learned potential PET-OMat, first guess at the structure, which DFT may not use (15 atoms): 6 s on 4 vCPUs (AMD EPYC).", "r²SCAN+U single point, 2 runs (15 atoms, 3×3×3 k-mesh, spin-polarised): 7 to 11 s each on 4 vCPUs.", "r²SCAN+U search for the lowest filling of the orbitals, 3 runs (spin-polarised, light settings): from 18 s (30 atoms, 4 k-points) to 79 s (15 atoms, 2×2×2 k-mesh) on 4 vCPUs, summing to 2.0 min.", "r²SCAN+U single point, 8 runs: from 5 s (15 atoms, 3×3×3 k-mesh, light settings) to 14 s (15 atoms, 3×3×3 k-mesh, spin-polarised, light settings) on 4 vCPUs, summing to 76 s.", "r²SCAN+U single point (30 atoms, 8 k-points, spin-polarised, light settings): 5 s on 16 vCPUs (Intel Xeon).", "r²SCAN+U relaxation, 4 runs (15 atoms, spin-polarised): from 12 s (3×3×3 k-mesh, 5 steps) to 43 s (128 k-points, 2 steps) on 4 vCPUs (Intel Xeon 6975P-C), summing to 86 s.", "r²SCAN+U relaxation, 2 runs (spin-polarised, 2 steps): 3 s (15 atoms, 5×5×5 k-mesh) and 6 s (30 atoms, 64 k-points) on one H100 GPU.", "r²SCAN+U single point, 3 runs (30 atoms, spin-polarised, light settings): from 12 s (24 k-points) to 20 s (32 k-points) on 16 vCPUs (Intel Xeon), summing to 44 s.", "r²SCAN+U single point, 2 runs (15 atoms, spin-polarised, light settings): 31 s (48 k-points) and 33 s (4×4×4 k-mesh) on 4 vCPUs (Intel Xeon).", "r²SCAN+U single point with band energies (30 atoms, 64 k-points, bands at 51 k-points, spin-polarised): 4 s on one H100 GPU.", "r²SCAN+U single point with band energies (30 atoms, 64 k-points, bands at 22 k-points, spin-polarised): 51 s on 4 vCPUs (AMD EPYC 9R45).", "Together these used 41 vCPU-minutes and 14 s of an H100."]}}